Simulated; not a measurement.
{"formula": "Ba3MnO5", "space_group": "I4/mcm", "property": "Raman spectrum", "method": {"name": "harmonic modes at Γ, from force constants by displacements in r²SCAN+U, and Raman tensors by perturbation theory in PBEsol, with Placzek's formula for a powder's areas at 532 nm and 300 K, off resonance", "program": "The DFT code, with our own scripts for the modes, their symmetries and their areas", "known_error": "In our tests on 11 magnets with a gap, ten of them with a U, half of 62 measured Raman lines were met within 1.2%, and nine in ten within 3.8%; none of those crystals had an imaginary mode at Γ."}, "notes": ["Strongest means of largest area. Widths aren't calculated, and a narrow line may stand taller.", "At third order the DFT code takes a magnet only in a GGA without a U, whose gap is usually far too narrow, and the response may then be several times too large. So the lines' areas, the permittivity and any longitudinal frequency are unsettled, and nothing that rests on them counts as a value.", "Only a few kinds of bond are examined in naming a mode's motion, so it may also stretch others.", "Scattering by magnons is left out.", "Wavevectors q are in the reciprocal axes of the conventional cell.", "The remaining notes are on the crystal's structure and ground state.", "In our tests on oxides, the gap in r²SCAN with a U missed measured ones by 0.5 eV on average, and was about as often too wide as too narrow.", "r²SCAN+U can choose the wrong magnetic order, or give one to a crystal that really has none."], "caution": "Some of these results are doubtful; see the notes after them.", "structure": {"cell": {"a": 7.225, "c": 11.944}, "sites": [["Ba", "4a", 0, 0, 0.25], ["Ba", "8h", 0.1776, 0.6776, 0], ["Mn", "4b", 0, 0.5, 0.25], ["O", "4c", 0, 0, 0], ["O", "16l", 0.1305, 0.6305, 0.3481]], "relaxed_in": "r²SCAN+U (U = 1.7 eV on Mn)", "starting_structure": "a calculated one from the Materials Project"}, "values": {"lines_allowed_by_symmetry": 15, "strongest_line_cm-1": null, "strongest_line_percent_of_area": null, "strongest_line_efficiency_1e-9_per_cm_per_sr": null, "total_efficiency_1e-9_per_cm_per_sr": null, "lines": [{"frequency_cm-1": 50, "symmetry": "Eg", "area_percent_of_strongest": null, "kinetic_energy_and_motion": "Ba 97%"}, {"frequency_cm-1": 76, "symmetry": "B1g", "area_percent_of_strongest": null, "kinetic_energy_and_motion": "Ba 100%"}, {"frequency_cm-1": 80, "symmetry": "Eg", "area_percent_of_strongest": null, "kinetic_energy_and_motion": "Ba 70%, Mn 20%"}, {"frequency_cm-1": 114, "symmetry": "A1g", "area_percent_of_strongest": null, "kinetic_energy_and_motion": "Ba 100%"}, {"frequency_cm-1": 128, "symmetry": "B2g", "area_percent_of_strongest": null, "kinetic_energy_and_motion": "Ba 64%, Mn 19%, O 17%"}, {"frequency_cm-1": 136, "symmetry": "Eg", "area_percent_of_strongest": null, "kinetic_energy_and_motion": "O 59%, Ba 24%, Mn 17%; shifts MnO₄ groups"}, {"frequency_cm-1": 174, "symmetry": "Eg", "area_percent_of_strongest": null, "kinetic_energy_and_motion": "O 84%, Mn 15%; turns MnO₄ groups"}, {"frequency_cm-1": 193, "symmetry": "B2g", "area_percent_of_strongest": null, "kinetic_energy_and_motion": "O 37%, Ba 36%, Mn 28%; shifts MnO₄ groups"}, {"frequency_cm-1": 217, "symmetry": "B1g", "area_percent_of_strongest": null, "kinetic_energy_and_motion": "O 100%; bends MnO₄ groups"}, {"frequency_cm-1": 250, "symmetry": "Eg", "area_percent_of_strongest": null, "kinetic_energy_and_motion": "O 71%, Mn 21%; bends MnO₄ groups"}, {"frequency_cm-1": 368, "symmetry": "A1g", "area_percent_of_strongest": null, "kinetic_energy_and_motion": "O 100%; bends MnO₄ groups"}, {"frequency_cm-1": 404, "symmetry": "B2g", "area_percent_of_strongest": null, "kinetic_energy_and_motion": "O 81%, Mn 18%; bends MnO₄ groups"}, {"frequency_cm-1": 597, "symmetry": "Eg", "area_percent_of_strongest": null, "kinetic_energy_and_motion": "O 72%, Mn 27%; stretches Mn–O antisymmetrically"}, {"frequency_cm-1": 718, "symmetry": "A1g", "area_percent_of_strongest": null, "kinetic_energy_and_motion": "O 100%; stretches Mn–O symmetrically"}, {"frequency_cm-1": 724, "symmetry": "B2g", "area_percent_of_strongest": null, "kinetic_energy_and_motion": "O 65%, Mn 35%; stretches Mn–O antisymmetrically"}], "optical_modes_by_where_symmetry_allows_them": {"Raman": "3A1g + 2B1g + 4B2g + 6Eg", "infrared": "5A2u + 8Eu", "neither Raman nor infrared": "2A1u + 3A2g + 3B1u + B2u"}, "mean_electronic_permittivity_in_PBEsol": null}, "ground_state": {"method": "r²SCAN+U", "program": "dft", "energy_above_hull_meV_per_atom": 52, "magnetic_order": "antiferromagnetic"}, "notes_on_the_results": {"notes": ["Those differ slightly, which adds to the error of any difference between the runs, and can by itself fail a check.", "By the unsettled areas, the line of largest area, at 50 cm⁻¹ and of symmetry Eg, has an efficiency of 1535 × 10⁻⁹ per cm and steradian, and 42% of the area of all the lines. Together, they have 3633 × 10⁻⁹ per cm and steradian.", "For the three strongest lines by the unsettled areas, the sites with at least 15% of the kinetic energy are: Ba1 (80%) and Ba2 (17%) in the Eg line at 50 cm⁻¹; O2 (71%) and Mn (21%) in the Eg line at 250 cm⁻¹; O2 (100%) in the A1g line at 718 cm⁻¹. An element's sites are numbered in the structure's order.", "With a least direct gap of only 0.69 eV in PBEsol, the Raman strengths are rough, and in our test a gap of 1.2 eV gave ZnO the wrong strongest line. They grow fast as a gap narrows, so any error in the gap shows in them, and a laser of 2.33 eV that is near the real gap, or above it, gives other strengths, by resonance.", "An imaginary frequency means that in r²SCAN+U the crystal would distort along that vibration. Moving the atoms along the vibration at 93i cm⁻¹ would lower the space group to I4cm.", "An imaginary mode, A2u at 93i cm⁻¹, isn't Raman-active, and so isn't among the lines.", "Its harmonic spectrum, by frozen waves, has a mode of 104i cm⁻¹ at the zone-boundary point q = (0, 0, 1), so the crystal may distort at 0 K, and all of this is for the undistorted structure."]}, "run_times": {"this_property": ["r²SCAN+U finite-difference Γ-point phonons with their ground state (18 atoms, 75 k-points, spin-polarised): 3.0 min on 16 vCPUs (AMD EPYC).", "PBEsol single point (18 atoms, 32 k-points, spin-polarised): 8 s on 4 vCPUs (AMD EPYC).", "PBEsol DFPT Raman tensors and χ⁽²⁾ with their ground state (18 atoms, 4×4×4 k-mesh, 4×4×4 k-mesh for the field's response in a reduced basis, spin-polarised): 8.3 min on 16 vCPUs (AMD EPYC).", "PBEsol single point, 2 runs (18 atoms, spin-polarised): 12 s (32 k-points) and 26 s (5×5×5 k-mesh) on 4 vCPUs (AMD EPYC).", "PBEsol single point with band energies, 2 runs (18 atoms, 5×5×5 k-mesh, spin-polarised): 21 s (bands at 27 k-points) and 30 s (bands at 62 k-points) on 16 vCPUs (AMD EPYC).", "Together these used 3.3 vCPU-hours."]}}